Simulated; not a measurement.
{"formula": "Rh5Pt4Ga4", "space_group": "I4/m", "property": "plasma frequency and Fermi velocity", "method": {"name": "r²SCAN", "program": "The DFT code and BoltzTraP2 26.3.1", "known_error": "In our tests on 28 metals, its plasma frequencies missed the measured ones by 13% in the median and were mostly too high, most of all in the magnets Fe and FeSn, at 1.7 and 2.6 times the measured."}, "notes": ["BoltzTraP2 interpolated the bands from 4088 irreducible k-points. The sums over the Fermi surface are at 300 K, without spin–orbit coupling. The plasma frequency is Drude's, unscreened. All electrons are taken to have one mean free path λ, which isn't calculated. Correlations that make electrons heavier are left out."], "structure": {"cell": {"a": 9.554, "c": 4.071}, "sites": [["Rh", "2a", 0, 0, 0], ["Rh", "8h", 0.3208, 0.4065, 0], ["Pt", "8h", 0.106, 0.6088, 0], ["Ga", "8h", 0.1147, 0.2341, 0]], "relaxed_in": "r²SCAN", "starting_structure": "a calculated one from the Alexandria database"}, "values": {"plasma_frequency_eV": 2.99, "rms_fermi_velocity_1e5_m_per_s": 2.41, "resistivity_times_mean_free_path_1e-16_ohm_m2": 14.6, "lowest_plasma_frequency_eV": 2.8, "highest_plasma_frequency_eV": 3.34, "resistivity_times_mean_free_path_along_best_axis_1e-16_ohm_m2": 12.0, "resistivity_times_mean_free_path_along_worst_axis_1e-16_ohm_m2": 16.4}, "ground_state": {"method": "r²SCAN", "program": "dft", "energy_above_hull_meV_per_atom": 35, "magnetic_order": "none"}, "notes_on_the_results": {"notes": ["The plasma frequency is 2.80 eV in the ab plane and 3.34 along c, with a root mean square of 2.99. On their own k-mesh, these sums have 0.84 states per eV and atom at the Fermi level.", "The resistivity times λ is 16.4 × 10⁻¹⁶ Ω m² in the ab plane and 12.0 along c, with a harmonic mean of 14.6."]}, "run_times": {"this_property": ["r²SCAN single point with band energies, 14 runs (13 atoms, 320 k-points): from 7 s (bands at 56 k-points) to 52 s (bands at 818 k-points) on 16 vCPUs, summing to 6.7 min.", "BoltzTraP2, band interpolation and Boltzmann transport, 4 runs (13 atoms, 8 bands): from 3 s (56 irreducible k-points) to 10 s (1,311 irreducible k-points) on 4 vCPUs (Intel Xeon), summing to 19 s.", "BoltzTraP2, band interpolation and Boltzmann transport (13 atoms, 8 bands, 4,088 irreducible k-points): 51 s on 32 vCPUs (AMD EPYC).", "Together these used 2.3 vCPU-hours."]}}